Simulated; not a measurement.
{"formula": "Sr2ZrGeO6", "space_group": "Fm-3m", "property": "Bader charges", "method": {"name": "r²SCAN, with Bader's analysis of the density", "program": "our DFT code", "known_error": "In our tests on over 100 crystals, our DFT code's and VASP's mean charges of an element differed by 0.01 e in the median, and by about 0.3 e at most, in perchlorates, where our DFT code's match a calculation with all the electrons."}, "notes": ["A Bader charge is not an oxidation state: in a salt it's usually smaller, and in an alloy it also counts how the atoms share the space.", "Our own script averages the atoms' charges, and gives any maximum of the density on a bond between two like atoms of a non-metal or metalloid to those atoms.", "The remaining notes are on the crystal's structure and ground state.", "The gap in r²SCAN is typically 20 to 30% too narrow, by our tests."], "structure": {"cell": {"a": 7.925}, "sites": [["Sr", "8c", 0.25, 0.25, 0.25], ["Zr", "4a", 0, 0, 0], ["Ge", "4b", 0.5, 0.5, 0.5], ["O", "24e", 0.2611, 0, 0]], "relaxed_in": "r²SCAN", "starting_structure": "a calculated one from the Materials Project"}, "values": {"mean_charges_e": {"Sr": 1.63, "Zr": 2.62, "Ge": 2.57, "O": -1.41}, "mean_basin_volumes_Å3": {"Sr": 15.9, "Zr": 9.6, "Ge": 5.9, "O": 12.9}}, "ground_state": {"method": "r²SCAN", "program": "our DFT code", "energy_above_hull_meV_per_atom": 5, "magnetic_order": "none"}, "run_times": {"this_property": ["Our DFT code, r²SCAN single point with Bader charges (10 atoms, 7×7×7 k-mesh): 9 s on 4 vCPUs (AMD EPYC)."]}}